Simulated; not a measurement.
{"formula": "TaO2", "space_group": "I4_1/a", "property": "point defect", "of": {"defect": "Ta vacancy"}, "method": {"name": "r²SCAN supercell at one k-point, searched from several starting structures in PBEsol, corrected for its size, and set against HSE06's band edges", "program": "VASP 6.6.1, with our DFT code for the band edges and the permittivity, and pydefect 0.10.1 for the correction"}, "notes": ["Charges from +3 to −1 were calculated, in a supercell of 72 atoms whose images lie 9.7 Å apart. There, at one mean-value k-point, away from Γ, VASP relaxed 13 defect structures with PBEsol, and then, with r²SCAN, the best at each charge that the defect held. A relaxation stops, often at its first step in the second functional, once it is predicted to gain under 4 meV more in the first or 8 meV in the second, and that gain is counted. One that runs out of steps may have up to 50 meV left. The size correction (after Kumagai and Oba) uses a static permittivity of 19 to 29 by axis.", "The band edges are HSE06's, by our DFT code, 1.1 eV apart. Aligned by the mean electrostatic potential, HSE06's valence-band top lies 0.38 eV below r²SCAN's, and its conduction-band bottom 0.31 eV above r²SCAN's, whose gap is 0.44 eV with the supercell's settings. These values leave out spin–orbit coupling, which narrows the ground state's gap by 0.04 eV. Unless it is said below, a deep level stays put while those edges move, so its depth changes by that edge's shift."], "caution": "Some of these results are doubtful; see the notes after them.", "structure": {"origin_choice": 2, "cell": {"a": 9.696, "c": 5.95}, "sites": [["Ta", "16f", 0.0107, 0.0064, 0.2749], ["O", "16f", 0.102, 0.4019, 0.0077], ["O", "16f", 0.1099, 0.3844, 0.4852]], "relaxed_in": "r²SCAN", "starting_structure": "a guess, made by putting other elements into another crystal's structure, and relaxing or resizing it with learned potentials"}, "values": {"stable_charges": null, "transition_levels": null, "formation_energy_with_fermi_level_at_valence_band_top_eV": null, "formation_energy_with_fermi_level_in_mid_gap_eV": null}, "ground_state": {"method": "r²SCAN", "program": "our DFT code", "energy_above_hull_meV_per_atom": 40, "magnetic_order": "none"}, "notes_on_the_results": {"notes": ["The defect's levels aren't settled, since the perfect crystal itself gains by the distortion that the defect sets off.", "What follows is what came out all the same, and none of it is settled. Started from the distortion around one of the defect's states, the perfect supercell falls by 0.15 eV in PBEsol, and each state's energy may hold a gain of that kind. As the Fermi level rises through the gap, the defect's charge goes from +3 to −1. (+3/−1) isn't settled: at a charge of +2, not every starting structure settled in the search for a distortion that traps its electron. The charge of −1 may not be stable at all, since the state at a charge of +1 may lie lower.", "At a charge of +3, its 6 nearest O (at first 1.95 to 2.15 Å away) move by up to 0.3 Å outwards. At a charge of −1, its 6 nearest O (at first 1.95 to 2.15 Å away) move by up to 0.4 Å outwards.", "Formation energy, not settled: −0.32 eV with the Fermi level in mid-gap (−2.00 eV at the valence-band top and 0.62 eV at the conduction-band bottom), under the conditions of growth that favour the defect most, with a chemical potential, counted from the element at 0 K, of −0.11 eV for Ta, in equilibrium with solid Ta₄O₅ (structure by analogy) and solid Ta₂O₅ (structure by analogy). Where the energy is below zero, the defect would form until it had moved the Fermi level. These energies put the crystal 40 meV per atom above its competing phases of other formulas, so it is taken as level with them, which narrows the chemical potentials' range or fixes them.", "At a charge of −1 the defect can capture a hole from the valence-band top, which frees 0.84 eV. Its luminescence isn't settled, since with the atoms held the charge of 0 didn't stay on the defect, so these numbers are only for information. The atoms then move, by 1.2 amu^½ Å in mass-weighted distance, and give 0.21 eV to phonons, so the emission peaks at 0.64 eV. Of that relaxation, 0.07 eV is the correction for the cell's size, mostly for the ions' polarisation beyond it. The motion and its forces are only those within the cell. By the forces that set off that motion, the phonons' mean energy is 50 meV, and so the Huang–Rhys factor is 4.1. That makes the band 0.24 eV wide at half its height in the cold, and 0.28 eV at 300 K. The two states' parabolas cross 0.49 eV up, which is the classical barrier to capture without light. Any error in HSE06's gap passes into these energies. This capture is at the level (0/−1), 0.84 eV above the valence-band top and 0.28 eV below the conduction-band bottom. That isn't among the levels above, since the state at a charge of 0 misses being stable by 0.09 eV where it comes nearest. In that state, with one unpaired electron and 51% of the atoms' spin on two Ta, its 6 nearest O (at first 1.95 to 2.15 Å away) move by up to 0.4 Å outwards.", "Not every starting structure settled in the search for a distortion that traps an electron at a charge of +3, so a lower state at a charge of +2 may have been missed.", "These further numbers aren't settled. By r²SCAN's own states, at +3, 0 and −1, (+3/−1) lies 0.18 eV below the conduction-band bottom. With a calculated band mass of 0.63 free-electron masses, a hydrogen-like model would bind the electron at a charge of +2 by roughly 0.12 eV.", "The remaining notes are on the crystal's structure and ground state.", "In r²SCAN, a gap as narrow as this crystal's is often half the real one, or less."], "on_the_method": {"known_error": "This sort of defect wasn't checked systematically, but donors' levels deeper than 0.1 eV were 0.4 eV from measured ones on average, and anion vacancies' 0.6 eV; formation energies were 0.5 eV off for Schottky and Frenkel pairs, nearly all in halides, and a like calculation of neutral oxygen vacancies was 0.8 eV off."}}, "run_times": {"this_property": ["Our DFT code, r²SCAN single point (24 atoms, 32 k-points): 8 s on 4 vCPUs (AMD EPYC).", "Our DFT code, HSE06 single point with band energies (24 atoms, 81 k-points, bands at 2 k-points): 2.7 min on 16 vCPUs (AMD EPYC).", "Our DFT code, r²SCAN single point with band energies (24 atoms, 81 k-points, bands at 4 k-points): 11 s on 4 vCPUs (AMD EPYC).", "Our DFT code, r²SCAN DFPT Γ-point phonons, permittivity and Born charges with their ground state (24 atoms, 160 k-points, further k-points of its own for the field's response): 2.2 min on 16 vCPUs (AMD EPYC).", "pydefect, finite-size charge corrections, 14 runs: 2 to 3 s each on 4 vCPUs (AMD EPYC), summing to 29 s.", "Its runs, timed or not, include those on the perfect crystal, and any on an element, but not those behind its hull of competing phases."]}}